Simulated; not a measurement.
{"subject": "A step of wet etching: the B–F bond of [B(OH)F₂–F]⁻, attacked in water by water, with 3 further water molecules", "context": "The molecule can be a dissolved product of etching. The etchant is met in rinses and every aqueous bath. Clusters and etchants are crossed systematically, so this needn't be a workable etch, and one step's rate isn't a film's etch rate.", "cluster_smiles": "O[B-:1](F)(F)[F:2]", "etchant_smiles": "[OH2:3]", "numbered_atoms": "1 is the centre, 2 leaves it, and 3 or an atom like it attacks. Protons on N, O, S and halogens are free to move, so the names are of the starting forms.", "total_charge": -1, "method": {"search": "A learned potential (OrbMol-v2), with a correction for the solvent that we fitted to DFT, searched at random for the complexes, intermediates and saddles, with protons passing directly or by way of the other molecules. It kept only paths on which the named etchant breaks the named bond, though a water may bind the centre too, and which leave the cluster's other bonds whole. So an attack by another of the molecules, on another bond or on a capping group may be faster. Most of that search ran on a quicker network that we taught to copy the potential, which then refined the lowest. All structures are closed shells, so no path by way of radicals, or of the solid's own electrons and holes, was searched.", "structures_and_vibrations": "B3LYP-D4 in PySCF, in a C-PCM continuum of water with SMD's radii (but at least 2 Å for metals), then converged the lowest candidates, followed each saddle downhill to both its ends by relaxations in short steps, and gave the vibrations, by differences of its forces. Its basis is def2-SVP on H to F, and def2-TZVP on heavier atoms without the main groups' f functions, with diffuse functions on N, chalcogens and halogens. Every structure, vibration and energy here is from DFT or beyond. ", "energies": "Final energies are single points by PySCF, in the def2-TZVPD basis with density fitting, in SMD's continuum of water at 25 °C, with SMD18's radii for Br and I and at least 2 Å for each metal. Elements past Kr have def2's scalar-relativistic core potentials, and there is no other relativity, no spin–orbit coupling and no counterpoise correction. The second continuum is C-PCM, with 1.2 times the van der Waals radii (1.32 Å for H, and at least 2.4 Å for metals) and no surface tensions. The values in a vacuum are on the same structures. There most ions with two or more negative charges don't bind their last electrons, which only the basis holds in. CCSD(T) is a composite estimate of its basis limit in a vacuum, with ωB97M-V's solvation energy added: Hartree–Fock in quadruple zeta, MP2's correlation extrapolated from triple and quadruple zeta (both by PySCF), and Psi4's DLPNO-CCSD(T) less its local MP2 in triple zeta, with its normal cut-offs, but for a tight one on pairs and looser ones on triples. The bases are jun-cc-pV(n+d)Z for H, B to F and Al to Cl, cc-pwCVnZ for the d block, and aug-cc-pwCVnZ less its highest diffuse shell for the heavier p block, with core potentials from Cu on. The d block's outer cores and the heavier p block's d shells are correlated, and other cores are frozen. On 14 small reactions of ours, the local approximation was 0.014 eV (0.6% of their mean size) from canonical CCSD(T) on average, and at most 0.04 eV (3%), and bound every complex a little too weakly.", "charges_and_bond_orders": "Charges, Wiberg's bond orders (both in intrinsic atomic orbitals) and frontier levels are ωB97M-V's in SMD. Atoms are numbered by their lines in that point's own structure, and angles are in degrees.", "free_energies": "A free energy adds to each method's energy the zero-point and thermal terms of a rigid rotor and harmonic oscillator, with Grimme's free-rotor entropy for soft modes, at 1 mol/L. Each state is the lowest arrangement that was found for it, with no symmetry number or entropy of conformers, so values are for one bond. Changes of conformer and of hydrogen bonds, the moves of protons away from an intermediate's centre or within the reactants' and products' complexes, and a metal's uptake of water are all taken to be fast.", "barriers_and_rates": "The barrier is the largest rise in free energy along the path, from the separate reactants, their complex, or any intermediate that is reached before that rise's top. B3LYP-D4, with estimated thermal terms, judges which minima off the path are so reached. But where such a minimum seemed deep enough to raise the barrier, and its way in lay within about 30 kJ/mol of that top, ωB97M-V at 25 °C settles it for all methods. Every method's barrier is along the path that is lowest by ωB97M-V, which needn't be its own lowest. Rates are Eyring's, with no tunnelling or recrossing. The continuum is that of pure water at 25 °C at every temperature, which is a rough stand-in for a hot or concentrated bath, and its own entropy is counted in the energy. Bringing molecules together costs a gas's entropy here, so a barrier from the separate reactants probably grows too fast with temperature, by roughly 15 kJ/mol in 100 K, and these rates give no reliable activation energy."}, "known_errors": "These calculations missed their check against measurements, in every method. On 31 measured rates of molecules in water, ωB97M-V's barriers are 13 kJ/mol (17%) off on average, which is over a hundredfold in rate. It orders 49 of 53 clearly different pairs of molecules' rates rightly, but its differences are about as far off as the measured ones are large. Against 19 etch rates of Si, Ge and their compounds, each taken as one site's barrier, it's 27 kJ/mol (30%) off, and orders only 16 of 21 clear pairs rightly, so it doesn't predict selectivities. Its 22 activation energies are 30 kJ/mol (51%) too low on average. No molecule tested an oxidation, fluoride's attack on Si, or any bond of Si or Ge but Si–O, and nothing tested HfO₂, ZrO₂, a low-k film or any III–V compound but AlN. For four reactions of fluoroborates, ωB97M-V's barriers are 16 kJ/mol (17%) off on average. In our own tests, three new searches in place of the one, with an earlier and less thorough way of following them up, moved 102 barriers by 4 kJ/mol (6%) on average, 13 of them by over 10, and by at most 26. Converging and vibrating the structures again in a triple-zeta basis on every atom moved 21 smaller cases' barriers by 1.2 kJ/mol (1.4%) on average, and by at most 4. The forces leave out the grid's response. Adding it, on a finer grid, moved 34 structures' free energies by 0.3 kJ/mol on average (0.4% of a typical barrier), and by at most 3.", "separate_reactants": {"about": "The zero of every level is the cluster alone at 1 mol/L, and the etchant together with its waters at 13.8 mol/L, which is pure water's 55.3 shared among such clusters, each in the continuum.", "cluster": {"centre": "B2", "centre's_charge": 1.08, "centre's_neighbours": [{"atoms": "B2–F5", "group": "F, which leaves", "length_ang": 1.42, "bond_order": 0.69, "charge": -0.54, "hydrogen_bonds_accepted": 0}, {"atoms": "B2–O1", "group": "OH", "length_ang": 1.436, "bond_order": 0.83, "charge": -0.84, "hydrogen_bonds_accepted": 0, "angle_from_the_leaving_atom": 109}, {"atoms": "B2–F3", "group": "F", "length_ang": 1.431, "bond_order": 0.69, "charge": -0.55, "hydrogen_bonds_accepted": 0, "angle_from_the_leaving_atom": 108}, {"atoms": "B2–F4", "group": "F", "length_ang": 1.43, "bond_order": 0.69, "charge": -0.55, "hydrogen_bonds_accepted": 0, "angle_from_the_leaving_atom": 108}], "highest_filled_eV": -10.934, "lowest_empty_eV": 0.802}, "etchant_with_its_waters": {"molecules": "4 H₂O", "highest_filled_eV": -11.552}}, "mechanism": "dissociative: the bond breaks before the new group binds", "lowest_path_found": [{"point": "the reactants' complex", "molecules": "BHOF₃⁻ + 4 H₂O", "free_energy_at_25_C_kJ_per_mol": {"ωB97M-V": 15.4, "PBE0-D3(BJ)": 13.9, "r²SCAN-D4": 10.3, "LC-ωPBE-D3(BJ)": 19.3, "CCSD(T)": 17.6, "ωB97M-V in C-PCM": 12.5}, "energy_without_thermal_terms_by_ωB97M-V_kJ_per_mol": -28.9, "centre": "B2", "centre's_charge": 1.06, "centre's_neighbours": [{"atoms": "B2–F5", "group": "F, which leaves", "length_ang": 1.446, "bond_order": 0.66, "charge": -0.52, "hydrogen_bonds_accepted": 1}, {"atoms": "B2–O1", "group": "OH", "length_ang": 1.433, "bond_order": 0.82, "charge": -0.81, "hydrogen_bonds_accepted": 1, "angle_from_the_leaving_atom": 112}, {"atoms": "B2–F3", "group": "F", "length_ang": 1.416, "bond_order": 0.71, "charge": -0.53, "hydrogen_bonds_accepted": 0, "angle_from_the_leaving_atom": 107}, {"atoms": "B2–F4", "group": "F", "length_ang": 1.424, "bond_order": 0.7, "charge": -0.54, "hydrogen_bonds_accepted": 0, "angle_from_the_leaving_atom": 107}], "imaginary_modes_counted_as_real_per_cm": ["30i"]}, {"point": "held point 1", "what": "No lower saddle was found for this part, in which B2–F5 breaks. In its place this is the structure relaxed with B2–F5 held apart, from which DFT falls to the bonded side when it's let go.", "force_left_on_that_bond_eV_per_ang": 0.02, "free_energy_at_25_C_kJ_per_mol": {"ωB97M-V": 91.2, "PBE0-D3(BJ)": 87.9, "r²SCAN-D4": 81.0, "LC-ωPBE-D3(BJ)": 95.2, "CCSD(T)": 95.0, "ωB97M-V in C-PCM": 95.3}, "energy_without_thermal_terms_by_ωB97M-V_kJ_per_mol": 57.2, "centre": "B2", "centre's_charge": 1.12, "centre's_neighbours": [{"atoms": "B2–F5", "group": "F, which leaves", "length_ang": 3.009, "bond_order": 0.04, "charge": -0.68, "hydrogen_bonds_accepted": 3}, {"atoms": "B2–O1", "group": "OH", "length_ang": 1.331, "bond_order": 1.1, "charge": -0.76, "hydrogen_bonds_accepted": 1, "angle_from_the_leaving_atom": 93}, {"atoms": "B2–F3", "group": "F", "length_ang": 1.344, "bond_order": 0.85, "charge": -0.44, "hydrogen_bonds_accepted": 0, "angle_from_the_leaving_atom": 95}, {"atoms": "B2–F4", "group": "F", "length_ang": 1.343, "bond_order": 0.85, "charge": -0.45, "hydrogen_bonds_accepted": 0, "angle_from_the_leaving_atom": 84}], "other_imaginary_modes_counted_as_real_per_cm": ["49i"]}, {"point": "intermediate 1", "what": "an intermediate with the bond broken and nothing in its place", "molecules": "BHOF₂ + F⁻ + 4 H₂O", "free_energy_at_25_C_kJ_per_mol": {"ωB97M-V": 83.7, "PBE0-D3(BJ)": 78.8, "r²SCAN-D4": 73.3, "LC-ωPBE-D3(BJ)": 88.4, "CCSD(T)": 86.6, "ωB97M-V in C-PCM": 84.4}, "energy_without_thermal_terms_by_ωB97M-V_kJ_per_mol": 44.8, "centre": "B2", "centre's_charge": 1.14, "centre's_neighbours": [{"atoms": "B2–F5", "group": "F, which leaves", "length_ang": 3.291, "bond_order": 0, "charge": -0.67, "hydrogen_bonds_accepted": 3}, {"atoms": "B2–O1", "group": "OH", "length_ang": 1.326, "bond_order": 1.12, "charge": -0.77, "hydrogen_bonds_accepted": 1, "angle_from_the_leaving_atom": 41}, {"atoms": "B2–F3", "group": "F", "length_ang": 1.345, "bond_order": 0.84, "charge": -0.45, "hydrogen_bonds_accepted": 0, "angle_from_the_leaving_atom": 83}, {"atoms": "B2–F4", "group": "F", "length_ang": 1.345, "bond_order": 0.84, "charge": -0.45, "hydrogen_bonds_accepted": 0, "angle_from_the_leaving_atom": 161}]}, {"point": "held point 2", "what": "No lower saddle was found for this part, in which B2–O7 forms and H13 moves from O7 to O6. In its place this is the structure relaxed with B2–O7 held apart, from which DFT falls to the bonded side when it's let go.", "force_left_on_that_bond_eV_per_ang": 0.03, "free_energy_at_25_C_kJ_per_mol": {"ωB97M-V": 82.4, "PBE0-D3(BJ)": 78.3, "r²SCAN-D4": 72.0, "LC-ωPBE-D3(BJ)": 86.7, "CCSD(T)": 86.1, "ωB97M-V in C-PCM": 82.0}, "energy_without_thermal_terms_by_ωB97M-V_kJ_per_mol": 46.6, "note": "By ωB97M-V, with the thermal terms, it lies under a neighbouring minimum, and so is no barrier from that side.", "centre": "B2", "centre's_charge": 1.12, "centre's_neighbours": [{"atoms": "B2–F5", "group": "F, which leaves", "length_ang": 3.266, "bond_order": 0, "charge": -0.68, "hydrogen_bonds_accepted": 3}, {"atoms": "B2–O1", "group": "OH", "length_ang": 1.324, "bond_order": 1.13, "charge": -0.79, "hydrogen_bonds_accepted": 0, "angle_from_the_leaving_atom": 42}, {"atoms": "B2–F3", "group": "F", "length_ang": 1.347, "bond_order": 0.83, "charge": -0.46, "hydrogen_bonds_accepted": 0, "angle_from_the_leaving_atom": 82}, {"atoms": "B2–F4", "group": "F", "length_ang": 1.347, "bond_order": 0.84, "charge": -0.45, "hydrogen_bonds_accepted": 0, "angle_from_the_leaving_atom": 163}, {"atoms": "B2–O7", "group": "OH₂", "length_ang": 3.099, "bond_order": 0.04, "charge": -0.84, "hydrogen_bonds_accepted": 0, "angle_from_the_leaving_atom": 84}]}, {"point": "the products' complex", "molecules": "BH₂O₂F₂⁻ + HF + 3 H₂O", "free_energy_at_25_C_kJ_per_mol": {"ωB97M-V": 38.2, "PBE0-D3(BJ)": 32.0, "r²SCAN-D4": 27.6, "LC-ωPBE-D3(BJ)": 37.3, "CCSD(T)": 44.0, "ωB97M-V in C-PCM": 33.1}, "energy_without_thermal_terms_by_ωB97M-V_kJ_per_mol": -3.8, "centre": "B2", "centre's_charge": 1.03, "centre's_neighbours": [{"atoms": "B2–F5", "group": "FH, which leaves", "length_ang": 3.303, "bond_order": 0, "charge": -0.61, "hydrogen_bonds_accepted": 1}, {"atoms": "B2–O1", "group": "OH", "length_ang": 1.448, "bond_order": 0.8, "charge": -0.8, "hydrogen_bonds_accepted": 1}, {"atoms": "B2–F3", "group": "F", "length_ang": 1.43, "bond_order": 0.7, "charge": -0.54, "hydrogen_bonds_accepted": 0}, {"atoms": "B2–F4", "group": "F", "length_ang": 1.426, "bond_order": 0.7, "charge": -0.53, "hydrogen_bonds_accepted": 0}, {"atoms": "B2–O6", "group": "OH", "length_ang": 1.474, "bond_order": 0.71, "charge": -0.72, "hydrogen_bonds_accepted": 1}]}], "barrier": {"at_25_C_kJ_per_mol": {"ωB97M-V": 91.2, "PBE0-D3(BJ)": 87.9, "r²SCAN-D4": 81.0, "LC-ωPBE-D3(BJ)": 95.2, "CCSD(T)": 95.0, "ωB97M-V in C-PCM": 95.3}, "range_over_the_methods_kJ_per_mol": 14.3, "that_range_as_percent_of_ωB97M-V's_barrier": 16, "by_ωB97M-V_it_runs": "from the separate reactants to held point 1", "its_parts_by_ωB97M-V_kJ_per_mol": {"energy_in_a_vacuum": 7.2, "the_continuum": 49.9, "zero_point_energy": -1.0, "thermal_enthalpy": 4.0, "minus_T_times_entropy": 31.0}, "the_same_rise_by_the_structures'_B3LYP-D4_kJ_per_mol": 80.8}, "rates": [{"celsius": 25, "barrier_by_ωB97M-V_kJ_per_mol": 91.2, "log10_of_the_rate_per_second_in_pure_water": {"ωB97M-V": -3.2, "PBE0-D3(BJ)": -2.6, "r²SCAN-D4": -1.4, "LC-ωPBE-D3(BJ)": -3.9, "CCSD(T)": -3.8, "ωB97M-V in C-PCM": -3.9}}, {"celsius": 80, "barrier_by_ωB97M-V_kJ_per_mol": 98.3, "log10_of_the_rate_per_second_in_pure_water": {"ωB97M-V": -1.7, "PBE0-D3(BJ)": -1.2, "r²SCAN-D4": -0.2, "LC-ωPBE-D3(BJ)": -2.3, "CCSD(T)": -2.2, "ωB97M-V in C-PCM": -2.3}}, {"celsius": 160, "barrier_by_ωB97M-V_kJ_per_mol": 108.9, "log10_of_the_rate_per_second_in_pure_water": {"ωB97M-V": -0.2, "PBE0-D3(BJ)": 0.2, "r²SCAN-D4": 1.1, "LC-ωPBE-D3(BJ)": -0.7, "CCSD(T)": -0.6, "ωB97M-V in C-PCM": -0.7}}], "net_reaction": {"about": "That bond's reaction with the neutral reagent, between separate molecules in the continuum with no explicit water, each at 1 mol/L but for water, which is pure. Against eight measured equilibria, ωB97M-V's net reactions are 28 kJ/mol (109%) too favourable for the four in which HF replaces a borate's OH, and 6 (47%) off on average for the rest. Against the NBS tables (Wagman et al., J. Phys. Chem. Ref. Data 11, Suppl. 2, 1982), ωB97M-V in SMD hydrates a lone HF 14 kJ/mol (43%) too weakly, and a water 4 kJ/mol (16%) too strongly, which by itself makes the side with HF too high.", "smiles": "O + O[B-](F)(F)F >> F + O[B-](O)(F)F", "free_energy_at_25_C_kJ_per_mol": {"ωB97M-V": 51.0, "PBE0-D3(BJ)": 51.0, "r²SCAN-D4": 53.7, "LC-ωPBE-D3(BJ)": 50.6, "CCSD(T)": 51.4, "ωB97M-V in C-PCM": 53.0}, "energy_without_thermal_terms_by_ωB97M-V_kJ_per_mol": 58.6}, "other_saddles_or_held_points": {"about": "These are the structures' own B3LYP-D4 energies, with no thermal terms, above the reactants' complex. None is on the paths above.", "list": [{"between": ["intermediate 1", "an intermediate with the bond broken and nothing in its place"], "is_a_saddle": true, "energy_kJ_per_mol": 90.6, "changing_bonds_ang": ["O–H 1.23", "F–H 1.36", "O–H 1.06", "O–H 1.19"]}, {"between": ["the reactants' complex", "an intermediate with the bond broken and nothing in its place"], "is_a_saddle": true, "energy_kJ_per_mol": 111.4, "changing_bonds_ang": ["O–H 1.38", "F–H 1.33", "O–H 1.08", "O–H 1.18", "O–H 1.24", "O–H 1.08"]}]}, "starts_in_the_search": 9547, "doubts": ["Some of these results are doubtful; see the notes after them."], "series": ["B⁻–F, with OH or F on the centre, in which what changes is the number of F groups on the centre", "[B(OH)F₂–F]⁻ with each etchant"], "structures_ang": {"the separate cluster": ["O -0.280 -0.860 -0.732", "B -0.067 0.294 0.095", "F -0.224 0.002 1.487", "F 1.243 0.845 -0.067", "F -1.015 1.289 -0.262", "H 0.344 -1.569 -0.522"], "the reactants' complex": ["O -1.437 0.298 -0.837", "B -0.765 0.297 -2.102", "F -1.222 -0.797 -2.877", "F -0.980 1.502 -2.830", "F 0.667 0.154 -1.958", "O 1.895 0.897 0.456", "O -0.427 2.318 0.816", "O 1.287 -1.300 2.014", "O -1.058 -1.873 0.734", "H -1.154 1.047 -0.266", "H 1.580 0.616 -0.424", "H 1.746 0.104 1.028", "H -0.736 2.225 1.730", "H 0.460 1.878 0.799", "H 0.451 -1.575 1.555", "H 1.901 -2.038 1.885", "H -1.003 -2.648 0.155", "H -1.205 -1.103 0.121"], "held point 1": ["O 1.503 0.309 1.126", "B 1.450 -0.861 0.494", "F 1.330 -2.004 1.191", "F 1.570 -1.002 -0.836", "F -1.483 -0.593 -0.120", "O -0.845 1.302 -1.717", "O -1.301 0.443 2.262", "O 1.267 2.375 -0.447", "O -1.241 -3.131 -0.586", "H 1.492 1.119 0.521", "H -1.125 0.557 -1.101", "H -1.620 1.878 -1.794", "H -1.418 0.037 1.360", "H -0.342 0.584 2.307", "H 0.485 2.053 -0.976", "H 1.990 2.470 -1.087", "H -0.392 -3.382 -0.195", "H -1.322 -2.153 -0.402"], "intermediate 1": ["O 0.003 -0.254 1.805", "B -0.955 0.596 2.149", "F -0.945 1.907 1.847", "F -2.022 0.184 2.856", "F 1.775 0.547 0.311", "O -1.989 0.294 -1.201", "O 1.761 -1.439 -1.398", "O 0.273 1.968 -1.305", "O -0.719 -2.117 -0.344", "H 0.764 0.116 1.204", "H -1.220 0.906 -1.246", "H -1.595 -0.567 -0.945", "H 2.477 -2.055 -1.182", "H 1.855 -0.691 -0.749", "H 0.878 1.487 -0.681", "H 0.090 2.816 -0.874", "H 0.156 -1.985 -0.781", "H -0.587 -1.714 0.534"], "held point 2": ["O 0.029 -1.830 -1.535", "B 0.369 -0.721 -2.173", "F 0.915 0.358 -1.580", "F 0.222 -0.620 -3.509", "F 0.180 -1.765 0.915", "O -1.510 0.291 1.045", "O -2.365 0.600 -1.556", "O 0.574 2.116 1.558", "O 2.132 -0.142 1.507", "H 0.119 -1.811 -0.505", "H -0.935 -0.514 1.038", "H -0.874 1.021 1.216", "H -2.066 0.474 -0.620", "H -2.713 -0.264 -1.818", "H 1.214 1.360 1.547", "H 0.801 2.649 0.781", "H 2.491 -0.388 2.373", "H 1.418 -0.812 1.316"], "the products' complex": ["O -0.542 -1.770 0.118", "B 0.859 -1.784 0.485", "F 1.030 -2.067 1.876", "F 1.579 -2.772 -0.249", "F 1.261 0.338 -2.015", "O 1.471 -0.476 0.187", "O 0.336 1.476 1.676", "O -1.076 1.691 -2.100", "O -1.887 0.620 0.353", "H -0.987 -2.598 0.348", "H 1.358 -0.055 -0.996", "H 1.125 0.239 0.786", "H 0.275 1.263 2.619", "H -0.556 1.253 1.300", "H -0.874 2.637 -2.032", "H -0.198 1.245 -2.117", "H -1.688 1.040 -0.516", "H -1.485 -0.279 0.277"]}, "notes_on_the_results": {"doubts": ["The highest point of the climb is held point 1, and no saddle, so the barrier is only a rough one."]}, "run_times": ["search by a learned potential (OrbMol-v2) plus a model of solvation, 2 runs (12 to 18 atoms): 287 to 1,171 s each on 16 vCPUs (AMD EPYC).", "convergence of saddles, with the descents to their ends, by B3LYP-D4 in C-PCM water, in PySCF, 5 runs (18 atoms): 323 to 671 s each on 4 vCPUs (Intel Xeon).", "relaxation of the lowest candidates by B3LYP-D4 in C-PCM water, in PySCF, 8 runs (2 to 18 atoms): 12 to 424 s each on 4 vCPUs (AMD EPYC, Intel Xeon).", "vibrations by B3LYP-D4 in C-PCM water, in PySCF, 5 runs (18 atoms): 185 to 293 s each on 16 vCPUs (AMD EPYC, Intel Xeon).", "def2-TZVPD single points in PySCF, in four functionals in SMD water, and in ωB97M-V also in C-PCM and a vacuum, 12 runs (2 to 18 atoms): 11 to 449 s each on 4 vCPUs (AMD EPYC, Intel Xeon).", "search by a learned potential (OrbMol-v2) plus a model of solvation, 4 runs (2 to 7 atoms): 10 to 44 s each on 4 vCPUs (AMD EPYC).", "vibrations by B3LYP-D4 in C-PCM water, in PySCF, 5 runs (2 to 12 atoms): 7 to 235 s each on 4 vCPUs (AMD EPYC, Intel Xeon)."]}